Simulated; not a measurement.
{"formula": "V2Pd8Si", "space_group": "Immm", "property": "magnetic ground state among collinear orders", "method": {"name": "r²SCAN", "program": "dft", "known_error": "On metals of V to Ni other than oxides and halides in our tests, it told rightly whether a magnet has a net moment or is an antiferromagnet in 82 of 96, made strong magnets' net moments 14% too large on average, and gave moments to 13 of 22 that have no magnetic order. Its competing phases and elements may have used any of our builds. Put on one zero, their energies agreed within 0.13 meV per atom in nine of ten, but about one magnetic run in fifty ended in another state."}, "notes": ["The moments are spins alone, and a site's is that within a sphere whose radius is about 0.4 of its atom's shortest bond.", "A label such as Pd1 counts that element's sites, in the structure's order.", "Plain r²SCAN's moments in the antiferromagnetic metals that we tested were about right where the measured ones are large, but 1 to 2 μB too high where those are about 2 μB or less. Plain r²SCAN also gives moments, small or large, to many metals that have no magnetic order."], "caution": "Some of these results are doubtful; see the notes after them.", "structure": {"cell": {"a": 4.409, "b": 5.578, "c": 13.241}, "sites": [["V", "4i", 0, 0, 0.1908], ["Pd", "4g", 0, 0.2463, 0], ["Pd", "4j", 0.5, 0, 0.3133], ["Pd", "8l", 0, 0.2614, 0.3647], ["Si", "2c", 0.5, 0.5, 0]], "relaxed_in": "r²SCAN", "starting_structure": "a calculated one from the Alexandria database"}, "values": {"magnetic_order": "antiferromagnetic", "kind_of_order_is_decided_in_this_method": true, "net_moment_μB_per_formula_unit": 0.0, "site_moments_μB": {"V": [1.64, -1.64], "Pd1": [0.05, -0.05]}, "list_of_orders": [{"order": "the ground state's order (spins opposed in all of the V–V pairs at 3.89 Å, none at 5.06 Å and none at 5.59 Å)", "energy_meV_per_magnetic_atom": -76}, {"order": "spins opposed in all of the V–V pairs at 3.89 Å, all at 5.06 Å and none at 5.59 Å", "energy_meV_per_magnetic_atom": -72}, {"order": "spins opposed in half of the V–V pairs at 3.89 Å, none at 5.06 Å and none at 5.59 Å", "energy_meV_per_magnetic_atom": -72}, {"order": "spins opposed in half of the V–V pairs at 3.89 Å, all at 5.06 Å and none at 5.59 Å", "energy_meV_per_magnetic_atom": -69}, {"order": "parallel spins", "energy_meV_per_magnetic_atom": 0}]}, "ground_state": {"method": "r²SCAN", "program": "dft", "energy_above_hull_meV_per_atom": 59}, "notes_on_the_results": {"notes": ["By their coarse meshes of k-points, the list's energies can be several meV off.", "Spins are opposed in all of the V–V pairs at 3.89 Å and in none at 4.41 Å. The spins form alternating (010) layers, 2.8 Å apart.", "This is the lowest state found from 11 collinear starts. The list's distances and energies, per V, are from rougher runs with fewer k-points, on the structure relaxed from parallel spins. With the two compared states relaxed and with the full k-points, this state lies 78 meV per V below parallel spins. The list leaves out further states, from −55 up."]}}